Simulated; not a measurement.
{"formula": "Ba2NpO3N", "space_group": "Immm", "property": "band gap", "method": {"name": "HSE06, without phonons or spin–orbit coupling", "program": "dft", "known_error": "We have no test on such magnets, and in our tests on four magnetic dioxides of actinides HSE06 missed the measured gap by 0.3 eV on average."}, "notes": ["Whether the gap is direct is judged in the zone of the magnetic cell, which is twice as large as the crystal's primitive cell and folds its bands.", "Spin–orbit coupling, which is left out, splits a partly filled f shell, and may change this gap markedly.", "The remaining notes are on the crystal's structure and ground state.", "A partly filled 5f shell has several states in r²SCAN, and a calculation can end in one that is up to 0.1 eV per atom above the lowest, with another gap and another ranking of the magnetic orders.", "The ground state's moments on neptunium are the spins alone, without the orbital moments that spin–orbit coupling brings. The real moments on neptunium, and their order, may be quite different, or they may vanish.", "r²SCAN puts the filled 5f levels of neptunium too high and the empty ones too low, so the real gap may be much wider than r²SCAN's, as it was by 1.5 to 2 eV in our tests of three dioxides.", "r²SCAN can choose the wrong magnetic order, or give one to a crystal that really has none."], "caution": "Some of these results are doubtful; see the notes after them.", "structure": {"cell": {"a": 4.234, "b": 4.449, "c": 13.597}, "sites": [["Ba", "4i", 0, 0, 0.3526], ["Np", "2a", 0, 0, 0], ["O", "2d", 0.5, 0, 0.5], ["O", "4i", 0, 0, 0.1616], ["N", "2b", 0, 0.5, 0.5]], "relaxed_in": "r²SCAN", "starting_structure": "a calculated one from the Alexandria database"}, "values": {"band_gap_eV": 2.6, "gap_type": "indirect", "least_direct_gap_eV": 3.02, "band_gap_with_spin_orbit_eV": null}, "ground_state": {"method": "r²SCAN", "program": "dft", "energy_above_hull_meV_per_atom": 11, "band_gap_eV": 0.82, "band_gap_with_spin_orbit_eV": 0.49, "magnetic_order": "antiferromagnetic"}, "notes_on_the_results": {"notes": ["HSE06's state is the lower of two that were found with the d or f orbitals filled differently, by 95 meV per atom.", "HSE06 with spin–orbit coupling isn't set up here for magnets. The change that the coupling makes in r²SCAN would leave a gap of 2.28 eV, but what it does to this partly filled shell there needn't hold in HSE06.", "The remaining notes are on the crystal's structure and ground state.", "In its magnetic order, a distortion shifts atoms by up to 0.04 Å, which is averaged out in the structure that is given."]}, "run_times": {"this_property": ["HSE06 single point with band energies, 2 runs (14 atoms, 36 k-points, bands at 5 k-points, spin-polarised): 2.5 to 5.7 min each on 16 vCPUs (AMD EPYC).", "PBEsol+U single point, 2 runs (14 atoms, 12 k-points, spin-polarised): 6 to 33 s each on 4 vCPUs (AMD EPYC).", "PBEsol+U search for the lowest filling of the orbitals (14 atoms, 12 k-points, spin-polarised, light settings): 2.0 min on 4 vCPUs (Intel Xeon).", "Together these used 2.4 vCPU-hours."]}}